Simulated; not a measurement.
{"material": "amorphous Nb₀.₆Si₀.₄O₁.₄N₀.₆ on GaN", "family": "amorphous insulators on GaN and silicon carbide", "design": {"channel": "GaN", "host": "Nb", "guest": "Si", "share": 0.4, "nitrogen": 0.3}, "what": "one cell of amorphous Nb₀.₆Si₀.₄O₁.₄N₀.₆", "formula": "Nb21N21O49Si14", "method": "Quenched from the melt with the learned potential PET-MAD, which also gave the vibrations, and relaxed with its cell in r²SCAN (our DFT code). The gap with vibrations is from one snapshot, so its difference from the gap at rest is noisy. A gap is at Γ. It passes over one filled level for every 20 anions, and up to as many empty ones that are spread over fewer than ten atoms. The optical permittivity is from r²SCAN in VASP.", "check_against_measurements": {"summary": "Barriers for holes were compared with 18 photoemission values from three groups, mostly of simple oxides on GaN. A change of insulator within one group's values was 0.63 eV off, against 1.03 eV for predicting no change, but among the metal oxides alone it was hardly better than predicting no change. Barriers for electrons failed the same check (1.6 eV off, no better than no change), and oxynitrides, the interface's own dipole and the other properties are unchecked.", "properties": {"barrier for holes": {"bar": "missed, with an error in a change of 0.63 eV, where 0.5 was allowed and predicting no change gives 1.03", "least_change_taken_as_resolved": "0.65 eV"}}, "failed": {"barrier for electrons": "an error in a change of 1.63 eV, against a bar of 0.50 and 1.60 for predicting no change"}}, "known_limit": "Against 12 measured cases on GaN and SiC, ten of this method's conduction edges were within about 0.8 eV, as often high as low. MgO's was about 3 eV too low, and that of an oxide of Al and Ti 1.5 eV too high. So a change in the barrier for electrons between insulators was no better than predicting none.", "caveats": ["By our own rule, a cell is partly crystallised if its cations' strongest Bragg peak is over half a perfect crystal's. Glassy ones have 0.15 to 0.4 of it, and some lie between.", "The hybrid's gaps of these glasses can miss those of real films by about 2 eV either way. Silica's is 9.9 eV against a measured 8.9 (Afanas'ev and Stesmans, 2000), and MgO's barriers on GaN are 2.3 eV for holes and 0.1 for electrons, against a measured 1.2 and 2.8 (Supardan and colleagues, 2019)."], "quench_ps": 13.8, "partly_crystallised": false, "gap_ev": {"r2scan": 2.52, "hse06": 3.4, "dielectric_dependent_pbe0": 4.056, "dielectric_dependent_pbe0_with_vibrations": 3.752}, "cations": {"Nb": {"anions_around": 5.333, "median_bond_angstrom": 1.976}, "Si": {"anions_around": 4.0, "median_bond_angstrom": 1.643}}, "largest_force_left_ev_angstrom": 0.019, "structure_from_learned_potential": {"lattice_angstrom": [[11.763, 0.0, 0.0], [0.0, 11.763, 0.0], [0.0, 0.0, 11.763]], "sites_fractional": [["O", 0.958, 0.5818, 0.9786], ["O", 0.8651, 0.8041, 0.8929], ["O", 0.0419, 0.4131, 0.1469], ["O", 0.6561, 0.8478, 0.8296], ["O", 0.4782, 0.9766, 0.5741], ["O", 0.0825, 0.2095, 0.7462], ["Nb", 0.6316, 0.3804, 0.3639], ["Nb", 0.33, 0.2439, 0.04], ["Si", 0.6499, 0.757, 0.3501], ["Nb", 0.0366, 0.1756, 0.8964], ["Nb", 0.0373, 0.5695, 0.1329], ["Nb", 0.4628, 0.6942, 0.5662], ["Nb", 0.5037, 0.7015, 0.1098], ["N", 0.2058, 0.4217, 0.4835], ["O", 0.0357, 0.7729, 0.0822], ["O", 0.9572, 0.3848, 0.4771], ["Nb", 0.1285, 0.066, 0.6728], ["N", 0.2824, 0.9874, 0.712], ["O", 0.7526, 0.6387, 0.8213], ["Si", 0.0457, 0.273, 0.1742], ["O", 0.4984, 0.4567, 0.327], ["O", 0.1853, 0.6532, 0.4474], ["Si", 0.4924, 0.6026, 0.8413], ["Nb", 0.6205, 0.333, 0.9302], ["O", 0.7035, 0.2803, 0.0563], ["O", 0.2443, 0.8289, 0.9376], ["N", 0.5101, 0.706, 0.9411], ["O", 0.4513, 0.9306, 0.8912], ["O", 0.2939, 0.5278, 0.2971], ["O", 0.8128, 0.7929, 0.6689], ["Si", 0.7072, 0.5112, 0.7961], ["Nb", 0.2896, 0.9697, 0.8766], ["O", 0.0393, 0.6151, 0.2881], ["Si", 0.2261, 0.092, 0.4269], ["O", 0.7414, 0.4843, 0.4332], ["O", 0.1261, 0.0333, 0.8615], ["N", 0.3731, 0.7764, 0.1498], ["O", 0.7716, 0.9072, 0.4748], ["Nb", 0.221, 0.7962, 0.1083], ["O", 0.5205, 0.6494, 0.714], ["O", 0.0227, 0.9697, 0.6409], ["N", 0.1335, 0.1869, 0.0929], ["O", 0.1683, 0.789, 0.2651], ["Si", 0.3476, 0.9318, 0.5941], ["O", 0.6751, 0.0871, 0.5307], ["O", 0.2701, 0.975, 0.4862], ["N", 0.3462, 0.1208, 0.1613], ["Nb", 0.2303, 0.5272, 0.9327], ["N", 0.5793, 0.4883, 0.8612], ["N", 0.622, 0.6619, 0.2402], ["Nb", 0.593, 0.9654, 0.4611], ["N", 0.7799, 0.7025, 0.3915], ["O", 0.3593, 0.5651, 0.8499], ["Si", 0.2658, 0.5412, 0.4339], ["N", 0.1416, 0.1591, 0.5233], ["O", 0.0079, 0.7939, 0.4331], ["O", 0.3312, 0.1817, 0.4001], ["N", 0.7143, 0.0669, 0.1679], ["N", 0.5618, 0.7852, 0.4604], ["N", 0.0177, 0.338, 0.9347], ["Nb", 0.1005, 0.3138, 0.4597], ["N", 0.1853, 0.6149, 0.0659], ["N", 0.6555, 0.2339, 0.8122], ["O", 0.7301, 0.4233, 0.2329], ["O", 0.096, 0.2796, 0.3033], ["O", 0.3861, 0.5707, 0.4977], ["Nb", 0.8621, 0.7881, 0.5088], ["Si", 0.3968, 0.466, 0.2295], ["Nb", 0.4424, 0.1664, 0.2847], ["Si", 0.6896, 0.9254, 0.1561], ["N", 0.7877, 0.4101, 0.8689], ["O", 0.8038, 0.2549, 0.6029], ["Nb", 0.8893, 0.7585, 0.0458], ["Si", 0.5565, 0.8463, 0.9274], ["N", 0.8856, 0.1511, 0.8585], ["Nb", 0.8558, 0.474, 0.568], ["O", 0.1713, 0.0595, 0.3032], ["Nb", 0.963, 0.461, 0.8659], ["O", 0.2529, 0.3783, 0.9795], ["N", 0.5131, 0.0383, 0.3446], ["O", 0.3149, 0.1275, 0.9332], ["Nb", 0.7635, 0.5822, 0.2686], ["O", 0.9321, 0.4158, 0.7058], ["O", 0.4729, 0.2897, 0.9868], ["Nb", 0.7518, 0.2111, 0.1952], ["N", 0.3514, 0.7895, 0.5998], ["O", 0.6052, 0.2992, 0.5007], ["O", 0.6602, 0.8824, 0.2882], ["O", 0.9065, 0.6157, 0.5596], ["O", 0.9152, 0.2276, 0.1745], ["O", 0.5817, 0.2561, 0.2559], ["Si", 0.203, 0.0788, 0.1694], ["O", 0.1949, 0.9599, 0.1016], ["O", 0.7175, 0.4851, 0.6615], ["O", 0.7625, 0.2379, 0.3745], ["Si", 0.1002, 0.7188, 0.3622], ["Si", 0.7694, 0.7744, 0.7963], ["Nb", 0.8073, 0.2631, 0.7715], ["N", 0.5983, 0.8587, 0.067], ["N", 0.8614, 0.6283, 0.1516], ["O", 0.4442, 0.5438, 0.1253], ["O", 0.8173, 0.8723, 0.1278], ["O", 0.3668, 0.3373, 0.1914], ["O", 0.1182, 0.529, 0.8261], ["Si", 0.7167, 0.2127, 0.5052]]}, "structure_after_r2scan": {"lattice_angstrom": [[11.425, -0.069, -0.162], [-0.069, 11.598, 0.231], [-0.162, 0.231, 11.727]], "sites_fractional": [["O", 0.9668, 0.5557, 0.9594], ["O", 0.8614, 0.8319, 0.8827], ["O", 0.0319, 0.4139, 0.1351], ["O", 0.6495, 0.8448, 0.806], ["O", 0.478, 0.9711, 0.603], ["O", 0.9476, 0.1207, 0.7036], ["Nb", 0.6391, 0.3973, 0.3723], ["Nb", 0.3357, 0.2363, 0.0455], ["Si", 0.6454, 0.7711, 0.3468], ["Nb", 0.053, 0.1428, 0.9432], ["Nb", 0.0188, 0.5775, 0.1053], ["Nb", 0.4632, 0.6933, 0.5659], ["Nb", 0.5118, 0.7056, 0.109], ["N", 0.2134, 0.407, 0.4987], ["O", 0.026, 0.77, 0.0682], ["O", 0.9578, 0.3926, 0.4731], ["Nb", 0.0745, 0.0364, 0.6636], ["N", 0.2588, 0.9803, 0.7059], ["O", 0.7691, 0.6412, 0.8309], ["Si", 0.0417, 0.2802, 0.1868], ["O", 0.4993, 0.4664, 0.3215], ["O", 0.1583, 0.6283, 0.4364], ["Si", 0.5128, 0.5923, 0.8401], ["Nb", 0.6342, 0.3183, 0.9284], ["O", 0.7195, 0.3112, 0.0656], ["O", 0.2356, 0.8318, 0.9352], ["N", 0.5182, 0.6993, 0.9361], ["O", 0.4501, 0.9296, 0.8802], ["O", 0.2817, 0.5129, 0.2957], ["O", 0.8082, 0.7906, 0.6575], ["Si", 0.7368, 0.5089, 0.7988], ["Nb", 0.2865, 0.9695, 0.8664], ["O", 0.9856, 0.6189, 0.2775], ["Si", 0.2185, 0.0838, 0.4342], ["O", 0.7421, 0.5122, 0.4382], ["O", 0.1076, 0.0249, 0.8451], ["N", 0.3797, 0.7854, 0.1425], ["O", 0.771, 0.9298, 0.4714], ["Nb", 0.2176, 0.7937, 0.1054], ["O", 0.5334, 0.64, 0.7099], ["O", 0.006, 0.9139, 0.6004], ["N", 0.1224, 0.1864, 0.1079], ["O", 0.1642, 0.7665, 0.256], ["Si", 0.3411, 0.9238, 0.6022], ["O", 0.6787, 0.1019, 0.5652], ["O", 0.2785, 0.9664, 0.4815], ["N", 0.3438, 0.1119, 0.1723], ["Nb", 0.2633, 0.5276, 0.9579], ["N", 0.6063, 0.4777, 0.86], ["N", 0.6189, 0.6666, 0.2434], ["Nb", 0.5978, 0.9746, 0.4937], ["N", 0.7874, 0.7309, 0.3757], ["O", 0.3828, 0.5377, 0.8528], ["Si", 0.2586, 0.5306, 0.4324], ["N", 0.1267, 0.1408, 0.5306], ["O", 0.0103, 0.8079, 0.4078], ["O", 0.3199, 0.1832, 0.4042], ["N", 0.6904, 0.0872, 0.1604], ["N", 0.5638, 0.7932, 0.4643], ["N", 0.0438, 0.286, 0.854], ["Nb", 0.097, 0.3083, 0.4674], ["N", 0.1828, 0.619, 0.0698], ["N", 0.6828, 0.2079, 0.8317], ["O", 0.7476, 0.4399, 0.2473], ["O", 0.1081, 0.2912, 0.3096], ["O", 0.3825, 0.5752, 0.4883], ["Nb", 0.8771, 0.814, 0.5061], ["Si", 0.3908, 0.4655, 0.2269], ["Nb", 0.4408, 0.172, 0.2978], ["Si", 0.6869, 0.9419, 0.1492], ["N", 0.8245, 0.3961, 0.8514], ["O", 0.8094, 0.2818, 0.6256], ["Nb", 0.8707, 0.7948, 0.0423], ["Si", 0.5607, 0.8425, 0.9126], ["N", 0.8971, 0.1245, 0.9308], ["Nb", 0.8687, 0.497, 0.5603], ["O", 0.1573, 0.0524, 0.3112], ["Nb", 0.9984, 0.4404, 0.8408], ["O", 0.2494, 0.3721, 0.9998], ["N", 0.521, 0.0533, 0.3735], ["O", 0.2898, 0.125, 0.9377], ["Nb", 0.7847, 0.6053, 0.2657], ["O", 0.9821, 0.4698, 0.6873], ["O", 0.4814, 0.2708, 0.9864], ["Nb", 0.7436, 0.2237, 0.2063], ["N", 0.3467, 0.7796, 0.6098], ["O", 0.6066, 0.3183, 0.5128], ["O", 0.6399, 0.8924, 0.2716], ["O", 0.9209, 0.6412, 0.5377], ["O", 0.9119, 0.2264, 0.2019], ["O", 0.5806, 0.2699, 0.2659], ["Si", 0.1956, 0.0718, 0.1803], ["O", 0.1731, 0.9608, 0.104], ["O", 0.742, 0.507, 0.6619], ["O", 0.7614, 0.2499, 0.3949], ["Si", 0.0779, 0.7063, 0.3491], ["Si", 0.772, 0.7769, 0.7875], ["Nb", 0.8442, 0.2266, 0.7971], ["N", 0.6189, 0.8582, 0.048], ["N", 0.8314, 0.6477, 0.11], ["O", 0.422, 0.5443, 0.1117], ["O", 0.8278, 0.9101, 0.1391], ["O", 0.3696, 0.3317, 0.193], ["O", 0.1501, 0.529, 0.8482], ["Si", 0.7211, 0.2299, 0.53]]}, "run_times": ["r²SCAN and HSE06 on the channel's crystal in our DFT code (4 atoms): 11 s on 16 vCPUs (Intel Xeon).", "melt, quench and vibrations of the glass with PET-MAD, 6 runs (105 atoms): 771 to 2,926 s each on 4 vCPUs (AMD EPYC, Intel Xeon).", "r²SCAN relaxation of the glass in our DFT code, 6 runs (105 atoms): 146 to 592 s each on 16 vCPUs (AMD EPYC, Intel Xeon).", "levels of the glass in our DFT code, once with HSE06 and twice with dielectric-dependent PBE0, 6 runs (105 atoms): 245 to 560 s each on 16 vCPUs (AMD EPYC, Intel Xeon).", "melt and quench of the insulator on the channel with PET-MAD, 10 runs (290 atoms): 777 to 7,486 s each on 16 vCPUs (AMD EPYC, Intel Xeon).", "r²SCAN relaxation of the stack in our DFT code, 10 runs (380 atoms): 376 to 1,000 s each on 16 vCPUs (AMD EPYC, Intel Xeon)."]}